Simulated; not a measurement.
{"formula": "Cr2Rh5Ir", "space_group": "Amm2", "property": "orbital make-up of the electronic states", "method": {"name": "r²SCAN, with Löwdin's projections of the states", "program": "our DFT code", "known_error": "In our tests on 61 crystals, our DFT code and VASP agreed within 0.05 eV on a centre and 1 point on a share nine times in ten, but another choice of orbitals often changes a share by 10 to 60% of itself, and typically moves a centre by 0.1 eV, or by 0.3 for an early metal's d and 0.7 for a metal's p."}, "notes": ["Our DFT code projects the states on free atoms' orbitals, made orthogonal by Löwdin's method, and our own script averages over energy, so counts and shares are approximate.", "A shell's centre is the mean energy of the middle 80% of its filled states, over all its element's atoms, and its marks are the means around their 10% and 90% points. Its count includes its share of the bonds, so a formally empty shell has one too.", "Energies are from the Fermi level, and states are counted down to −12 eV, or −17 for Cr 3d. A shell may have gaps between its marks, so its centre is a mean and needn't be a level. Weight in a distant band can pull a mark far out, and the centre too.", "Densities of states are of both spins, and are converged to about 5%, except beside narrow peaks and in dips. Those at the Fermi level are averaged over about 0.1 eV, so beside a steep edge they take in its tail.", "The rest of the states lies in shells that aren't named, such as most elements' outer s, or in no orbital, as between the atoms. Most metals' empty p shells aren't projected on, so their neighbours' counts and shares take in part of that weight.", "These states are calculated without spin–orbit coupling, which would split Ir 5d.", "The remaining notes are on the crystal's structure and ground state.", "r²SCAN puts the magnetic metals Cr, Fe and Co too low in energy beside many of their compounds, so one that has been made can seem unstable, most of all where that element is among its competing phases.", "r²SCAN can give a metal moments that are too large, or that the real one lacks, and can choose the wrong order."], "caution": "The crystal's structure or ground state is in some doubt; see the notes after the results.", "values": {"filled_shells": {"Cr 3d": {"electrons_per_atom": 4.9, "centre_eV": -2.41, "lower_mark_eV": -5.2, "upper_mark_eV": -0.6}, "Rh 4d": {"electrons_per_atom": 8.2, "centre_eV": -3.23, "lower_mark_eV": -5.5, "upper_mark_eV": -0.9}, "Ir 5d": {"electrons_per_atom": 7.9, "centre_eV": -3.63, "lower_mark_eV": -5.8, "upper_mark_eV": -1.0}}, "states_at_the_fermi_level_per_eV_per_atom": 0.97, "mean_states_per_eV_per_atom_in_ranges_from_the_fermi_level": {"−1.5 to 0 eV": 1.07, "−0.3 to 0 eV": 0.94, "0 to 0.3 eV": 1.09, "0 to 1.5 eV": 0.94}, "shares_at_the_fermi_level_percent": {"Rh 4d": 56, "Cr 3d": 28, "Ir 5d": 10, "the rest": 6}, "states_at_the_fermi_level_per_eV_per_atom_of_its_element": {"Cr 3d": 1.07, "Rh 4d": 0.87, "Ir 5d": 0.76}}, "structure": {"cell": {"a": 4.297, "b": 5.388, "c": 9.357}, "sites": [["Cr", "2a", 0, 0, 0], ["Cr", "2b", 0.5, 0, 0.3349], ["Rh", "2a", 0, 0, 0.4994], ["Rh", "4d", 0, 0.2475, 0.2514], ["Rh", "4e", 0.5, 0.2479, 0.0838], ["Ir", "2b", 0.5, 0, 0.8358]], "relaxed_in": "r²SCAN", "starting_structure": "a calculated one from the Open Quantum Materials Database"}, "ground_state": {"method": "r²SCAN", "program": "our DFT code", "energy_above_hull_meV_per_atom": 25, "magnetic_order": "antiferromagnetic"}, "notes_on_the_results": {"notes": ["Within 1.5 eV of the Fermi level the density of states, per eV and atom and averaged over about 0.1 eV, is highest (1.48) at −1.10 eV. Within 1.5 eV of the Fermi level it is lowest (0.32) at +1.35 eV.", "The remaining notes are on the crystal's structure and ground state.", "In its magnetic order, a distortion shifts atoms by up to 0.02 Å, which is averaged out in the structure that is given."]}, "run_times": {"this_property": ["Our DFT code, r²SCAN single point with density of states (16 atoms, 256 k-points, 1,568-point k-mesh for the density of states, spin-polarised): 3.2 min on 16 vCPUs (AMD EPYC)."]}}